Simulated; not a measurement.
{"material": "amorphous Ge₀.₅Ti₀.₅O₁.₄₅N₀.₃₆ on Si", "family": "amorphous insulators on silicon, germanium and other cubic channels", "design": {"channel": "Si", "host": "Ti", "guest": "Ge", "share": 0.5, "nitrogen": 0.2}, "what": "one cell of amorphous Ge₀.₅Ti₀.₅O₁.₄₅N₀.₃₆", "formula": "Ti20Ge20N14O59", "method": "Quenched from the melt with the learned potential PET-MAD, which also gave the vibrations, and relaxed with its cell in r²SCAN (our DFT code). The gap with vibrations is from one snapshot, so its difference from the gap at rest is noisy. A gap is at Γ. It passes over one filled level for every 20 anions, and up to as many empty ones that are spread over fewer than ten atoms. The optical permittivity is from r²SCAN in VASP.", "check_against_measurements": {"summary": "This method failed its check, against internal photoemission from one group on 12 channels and photoemission from seven groups on silicon. Between channels, a change in the insulator's conduction edge over the channel's valence edge was 0.68 eV off (root mean square), where 0.5 was allowed and predicting no change gives 0.70. A change of insulator was 0.69 eV off for electrons, against 0.64, and 0.87 for holes, against 0.92. Without silica, both were about twice as far off as predicting no change. Against internal photoemission, the conduction edges of insulators other than silica lay 0.5 eV too low on silicon, on average, and 0.5 eV too high on germanium. Barriers for holes were 0.7 eV too high on average, and Al₂O₃'s and HfO₂'s on silicon 0.9 to 2.3 eV too high. Nine of the alloy channels weren't compared, SiGe among them. The channel's gap, which the barrier for electrons subtracts, is unchecked, as are the density, the permittivity and the bonds.", "properties": {}}, "caveats": ["By our own rule, a cell is partly crystallised if its cations' strongest Bragg peak is over half a perfect crystal's. Glassy ones have 0.15 to 0.4 of it, and some lie between.", "The hybrid's gaps of these glasses can miss those of real films by about 2 eV either way. Silica's is 9.9 eV against a measured 8.9 (Afanas'ev and Stesmans, 2000)."], "quench_ps": 15.0, "partly_crystallised": false, "density_g_cm3": 3.718, "optical_permittivity_zz": 4.015, "gap_ev": {"r2scan": 3.126, "hse06": 4.082, "dielectric_dependent_pbe0": 4.836, "dielectric_dependent_pbe0_with_vibrations": 4.671}, "cations": {"Ge": {"anions_around": 4.1, "median_bond_angstrom": 1.788}, "Ti": {"anions_around": 5.15, "median_bond_angstrom": 1.929}}, "largest_force_left_ev_angstrom": 0.024, "structure_from_learned_potential": {"lattice_angstrom": [[11.679, 0.0, 0.0], [0.0, 11.679, 0.0], [0.0, 0.0, 11.679]], "sites_fractional": [["O", 0.9692, 0.8452, 0.215], ["O", 0.7445, 0.2257, 0.4246], ["O", 0.6557, 0.0178, 0.4427], ["Ge", 0.4386, 0.3144, 0.5036], ["O", 0.4017, 0.5724, 0.8683], ["Ti", 0.7822, 0.5926, 0.3168], ["Ti", 0.5926, 0.165, 0.1467], ["O", 0.0498, 0.8052, 0.4246], ["Ti", 0.3775, 0.4415, 0.7357], ["O", 0.5344, 0.4127, 0.1705], ["O", 0.1798, 0.7118, 0.1939], ["O", 0.4676, 0.1163, 0.7827], ["N", 0.4092, 0.4273, 0.4004], ["N", 0.8127, 0.6276, 0.9379], ["O", 0.2919, 0.1467, 0.9394], ["Ti", 0.6692, 0.316, 0.8914], ["Ge", 0.7354, 0.8612, 0.4413], ["Ti", 0.7285, 0.5759, 0.811], ["O", 0.7574, 0.4217, 0.8206], ["Ti", 0.7913, 0.1045, 0.5026], ["O", 0.7387, 0.2092, 0.174], ["Ge", 0.7957, 0.108, 0.7813], ["Ge", 0.9849, 0.9332, 0.8311], ["Ge", 0.2597, 0.8412, 0.1764], ["O", 0.7072, 0.8448, 0.5921], ["N", 0.4874, 0.1689, 0.5344], ["O", 0.201, 0.9361, 0.2786], ["O", 0.357, 0.3283, 0.6293], ["Ge", 0.5092, 0.8958, 0.0944], ["O", 0.0974, 0.0117, 0.4717], ["N", 0.1419, 0.1318, 0.6824], ["O", 0.2694, 0.9525, 0.5725], ["Ge", 0.9696, 0.6842, 0.4525], ["O", 0.5822, 0.3802, 0.5318], ["N", 0.0095, 0.5964, 0.5646], ["O", 0.728, 0.1749, 0.8984], ["Ti", 0.5123, 0.687, 0.906], ["O", 0.9098, 0.2019, 0.7706], ["Ge", 0.5289, 0.0872, 0.4093], ["N", 0.9651, 0.6034, 0.3126], ["O", 0.9844, 0.8, 0.8943], ["Ge", 0.3168, 0.9149, 0.9251], ["N", 0.2328, 0.4996, 0.7548], ["O", 0.4371, 0.978, 0.9894], ["O", 0.5235, 0.1766, 0.2876], ["Ti", 0.4657, 0.4368, 0.0206], ["Ge", 0.8123, 0.3381, 0.1713], ["Ge", 0.0162, 0.2252, 0.6706], ["Ge", 0.1751, 0.1186, 0.8416], ["N", 0.5884, 0.5414, 0.9619], ["O", 0.67, 0.5326, 0.4206], ["O", 0.8396, 0.9701, 0.8168], ["Ti", 0.9912, 0.9368, 0.3477], ["O", 0.1248, 0.2654, 0.8477], ["Ge", 0.338, 0.8175, 0.5948], ["Ti", 0.977, 0.6511, 0.9281], ["O", 0.0545, 0.0439, 0.9031], ["N", 0.729, 0.6247, 0.1831], ["O", 0.0337, 0.9019, 0.6892], ["O", 0.1471, 0.441, 0.9848], ["O", 0.9595, 0.3452, 0.1598], ["O", 0.393, 0.3553, 0.8813], ["O", 0.5705, 0.7831, 0.0153], ["O", 0.8119, 0.4191, 0.3047], ["Ti", 0.5187, 0.5361, 0.4859], ["Ge", 0.722, 0.5618, 0.0472], ["O", 0.5418, 0.697, 0.5146], ["O", 0.7511, 0.4057, 0.0514], ["O", 0.4584, 0.5331, 0.6326], ["O", 0.3453, 0.7818, 0.4485], ["O", 0.834, 0.411, 0.558], ["Ti", 0.1902, 0.5467, 0.0806], ["O", 0.8166, 0.7245, 0.4226], ["Ge", 0.5869, 0.7718, 0.6361], ["O", 0.4718, 0.6146, 0.3238], ["Ti", 0.2653, 0.6498, 0.8179], ["O", 0.3728, 0.7777, 0.8846], ["O", 0.603, 0.6979, 0.7703], ["Ti", 0.0706, 0.1752, 0.4073], ["O", 0.8055, 0.6075, 0.6883], ["O", 0.0083, 0.623, 0.0828], ["O", 0.9528, 0.1723, 0.5371], ["O", 0.0378, 0.3726, 0.6729], ["Ti", 0.0165, 0.4331, 0.2797], ["O", 0.0554, 0.3297, 0.3869], ["N", 0.8555, 0.9607, 0.4288], ["Ge", 0.1287, 0.9921, 0.621], ["N", 0.5313, 0.2541, 0.0104], ["Ti", 0.1156, 0.4174, 0.8275], ["O", 0.4225, 0.9835, 0.386], ["O", 0.0048, 0.0978, 0.2989], ["O", 0.2464, 0.9729, 0.8092], ["O", 0.1454, 0.4798, 0.2182], ["O", 0.2355, 0.1534, 0.3901], ["Ti", 0.7299, 0.3815, 0.4595], ["Ge", 0.4265, 0.4823, 0.2528], ["Ti", 0.4735, 0.7727, 0.3511], ["Ge", 0.4258, 0.2038, 0.9017], ["O", 0.5994, 0.0085, 0.1379], ["Ge", 0.5628, 0.1706, 0.6766], ["O", 0.9962, 0.535, 0.8173], ["N", 0.4143, 0.8267, 0.2003], ["O", 0.6221, 0.8209, 0.3457], ["O", 0.1693, 0.6557, 0.9367], ["O", 0.5835, 0.3001, 0.7593], ["O", 0.2542, 0.7359, 0.6827], ["Ti", 0.9318, 0.5069, 0.6548], ["Ge", 0.0238, 0.7068, 0.2084], ["O", 0.2224, 0.8908, 0.0406], ["N", 0.3507, 0.5127, 0.1155], ["Ti", 0.265, 0.0059, 0.4039], ["N", 0.7078, 0.1129, 0.6529], ["O", 0.468, 0.8611, 0.6584]]}, "structure_after_r2scan": {"lattice_angstrom": [[11.808, -0.141, -0.164], [-0.141, 11.811, 0.065], [-0.164, 0.065, 11.373]], "sites_fractional": [["O", 0.9693, 0.8413, 0.2172], ["O", 0.7361, 0.2286, 0.4285], ["O", 0.6501, 0.0232, 0.4355], ["Ge", 0.4379, 0.3138, 0.5059], ["O", 0.4005, 0.5724, 0.8639], ["Ti", 0.7869, 0.5903, 0.3228], ["Ti", 0.6012, 0.1614, 0.1423], ["O", 0.0465, 0.8142, 0.4377], ["Ti", 0.3711, 0.442, 0.733], ["O", 0.5336, 0.4166, 0.1695], ["O", 0.1799, 0.7143, 0.1975], ["O", 0.4671, 0.1122, 0.7803], ["N", 0.4083, 0.424, 0.3984], ["N", 0.8118, 0.6299, 0.9372], ["O", 0.2995, 0.1462, 0.9396], ["Ti", 0.6747, 0.3109, 0.8948], ["Ge", 0.74, 0.8532, 0.4391], ["Ti", 0.7256, 0.5796, 0.805], ["O", 0.7492, 0.4283, 0.8209], ["Ti", 0.7816, 0.1016, 0.4986], ["O", 0.7459, 0.2108, 0.1748], ["Ge", 0.7992, 0.1025, 0.7881], ["Ge", 0.9878, 0.9333, 0.8363], ["Ge", 0.2603, 0.8427, 0.1752], ["O", 0.7058, 0.8479, 0.5918], ["N", 0.4898, 0.1719, 0.5318], ["O", 0.1996, 0.938, 0.2732], ["O", 0.3534, 0.3258, 0.6287], ["Ge", 0.5096, 0.896, 0.0933], ["O", 0.0942, 0.0183, 0.4698], ["N", 0.1409, 0.1349, 0.6814], ["O", 0.2647, 0.9482, 0.565], ["Ge", 0.974, 0.6878, 0.4621], ["O", 0.5791, 0.3836, 0.537], ["N", 0.0124, 0.5959, 0.5755], ["O", 0.7388, 0.1748, 0.905], ["Ti", 0.5118, 0.6874, 0.9062], ["O", 0.916, 0.1923, 0.773], ["Ge", 0.526, 0.0935, 0.4033], ["N", 0.97, 0.6055, 0.3205], ["O", 0.9912, 0.7977, 0.8956], ["Ge", 0.3171, 0.9098, 0.9171], ["N", 0.2275, 0.4952, 0.7553], ["O", 0.4374, 0.9751, 0.9831], ["O", 0.5257, 0.1819, 0.2774], ["Ti", 0.4678, 0.4383, 0.018], ["Ge", 0.8142, 0.3418, 0.1752], ["Ge", 0.0129, 0.2213, 0.665], ["Ge", 0.1779, 0.1204, 0.8439], ["N", 0.5859, 0.5478, 0.9645], ["O", 0.6687, 0.5318, 0.4206], ["O", 0.8433, 0.9676, 0.83], ["Ti", 0.9866, 0.9389, 0.3473], ["O", 0.1343, 0.2655, 0.8564], ["Ge", 0.3353, 0.8171, 0.5888], ["Ti", 0.9728, 0.6495, 0.9276], ["O", 0.0633, 0.0414, 0.9098], ["N", 0.7355, 0.6279, 0.1864], ["O", 0.0284, 0.9091, 0.6883], ["O", 0.1351, 0.4389, 0.9953], ["O", 0.9594, 0.3578, 0.1635], ["O", 0.4012, 0.3536, 0.8766], ["O", 0.5704, 0.7847, 0.0167], ["O", 0.8088, 0.4208, 0.3096], ["Ti", 0.5193, 0.5346, 0.4846], ["Ge", 0.722, 0.5635, 0.0485], ["O", 0.5451, 0.6943, 0.5121], ["O", 0.7482, 0.4089, 0.0531], ["O", 0.4547, 0.5325, 0.6316], ["O", 0.3508, 0.7799, 0.442], ["O", 0.8302, 0.4113, 0.5631], ["Ti", 0.19, 0.5465, 0.0824], ["O", 0.8199, 0.7216, 0.4298], ["Ge", 0.5849, 0.7754, 0.6338], ["O", 0.4719, 0.6104, 0.3199], ["Ti", 0.2638, 0.6458, 0.816], ["O", 0.3721, 0.7751, 0.8804], ["O", 0.6031, 0.6995, 0.7694], ["Ti", 0.0672, 0.1758, 0.4007], ["O", 0.8073, 0.6098, 0.6844], ["O", 0.0078, 0.6217, 0.0845], ["O", 0.9469, 0.1698, 0.5303], ["O", 0.0295, 0.3683, 0.6788], ["Ti", 0.0235, 0.4398, 0.2878], ["O", 0.0541, 0.3316, 0.3944], ["N", 0.8498, 0.9615, 0.423], ["Ge", 0.1324, 0.9931, 0.6236], ["N", 0.5405, 0.2519, 0.0076], ["Ti", 0.1129, 0.4121, 0.8322], ["O", 0.4127, 0.9974, 0.38], ["O", 0.9999, 0.0969, 0.2902], ["O", 0.2448, 0.9746, 0.8014], ["O", 0.1521, 0.4871, 0.2305], ["O", 0.2278, 0.1611, 0.3808], ["Ti", 0.7236, 0.3814, 0.4629], ["Ge", 0.4234, 0.4791, 0.2494], ["Ti", 0.4763, 0.7649, 0.3479], ["Ge", 0.4314, 0.2022, 0.8983], ["O", 0.6022, 0.0069, 0.1377], ["Ge", 0.5667, 0.1629, 0.6764], ["O", 0.9948, 0.5304, 0.8233], ["N", 0.4132, 0.8276, 0.199], ["O", 0.6226, 0.8204, 0.3429], ["O", 0.1747, 0.6516, 0.9396], ["O", 0.5913, 0.2896, 0.7595], ["O", 0.2518, 0.7334, 0.6767], ["Ti", 0.9296, 0.5057, 0.661], ["Ge", 0.0265, 0.707, 0.2112], ["O", 0.2233, 0.8872, 0.0329], ["N", 0.3497, 0.5092, 0.1083], ["Ti", 0.2605, 0.0159, 0.3975], ["N", 0.708, 0.105, 0.6563], ["O", 0.4672, 0.8601, 0.6536]]}, "run_times": ["r²SCAN and HSE06 on the channel's crystal in our DFT code (8 atoms): 26 s on 16 vCPUs (Intel Xeon).", "melt, quench and vibrations of the glass with PET-MAD, 6 runs (113 atoms): 2,530 to 3,246 s each on 4 vCPUs (AMD EPYC).", "r²SCAN relaxation of the glass in our DFT code, 6 runs (113 atoms): 341 to 822 s each on 16 vCPUs (AMD EPYC, Intel Xeon).", "levels of the glass in our DFT code, once with HSE06 and twice with dielectric-dependent PBE0, 6 runs (113 atoms): 403 to 1,390 s each on 16 vCPUs (AMD EPYC, Intel Xeon).", "melt and quench of the insulator on the channel with PET-MAD, 10 runs (227 atoms): 1,005 to 5,344 s each on 16 vCPUs (AMD EPYC).", "r²SCAN relaxation of the stack in our DFT code, 10 runs (227 atoms): 140 to 290 s each on 16 vCPUs (AMD EPYC, Intel Xeon)."]}